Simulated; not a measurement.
{"formula": "Hf2Rh2SbAs", "space_group": "Pm", "property": "Bader charges", "method": {"name": "r²SCAN, with Bader's analysis of the density", "program": "our DFT code", "known_error": "In our tests on over 100 crystals, our DFT code's and VASP's mean charges of an element differed by 0.01 e in the median, and by about 0.3 e at most, in perchlorates, where our DFT code's match a calculation with all the electrons."}, "notes": ["Sites are numbered by element in the order of the structure's list, and are given only where an element's atoms differ by 0.05 e or more.", "A Bader charge is not an oxidation state: in a salt it's usually smaller, and in an alloy it also counts how the atoms share the space.", "Our own script averages the atoms' charges, and gives any maximum of the density on a bond between two like atoms of a non-metal or metalloid to those atoms.", "The values leave out spin–orbit coupling."], "caution": "The crystal's structure or ground state is in some doubt; see the notes after the results.", "values": {"mean_charges_e": {"Hf": 1.74, "Rh": -1.24, "Sb": -0.32, "As": -0.68}, "charges_of_unlike_sites_e": {"Rh1": -1.17, "Rh2": -1.39, "Rh3": -1.24, "Rh4": -1.17, "Rh5": -1.32, "Rh6": -1.18, "Rh7": -1.24, "Rh8": -1.24}, "mean_basin_volumes_Å3": {"Hf": 14.4, "Rh": 20.7, "Sb": 24.6, "As": 22.1}}, "structure": {"cell": {"a": 10.668, "b": 4.356, "c": 10.671, "beta": 109.49}, "sites": [["Hf", "1a", 0, 0, 0], ["Hf", "1a", 0.2431, 0, 0.7516], ["Hf", "1a", 0.4938, 0, 0.4886], ["Hf", "1a", 0.7483, 0, 0.247], ["Hf", "1b", 0.1208, 0.5, 0.3655], ["Hf", "1b", 0.3688, 0.5, 0.1232], ["Hf", "1b", 0.6267, 0.5, 0.8769], ["Hf", "1b", 0.869, 0.5, 0.6212], ["Rh", "1a", 0.2441, 0, 0.9992], ["Rh", "1a", 0.4968, 0, 0.7473], ["Rh", "1a", 0.7417, 0, 0.4922], ["Rh", "1a", 0.9974, 0, 0.2436], ["Rh", "1b", 0.1198, 0.5, 0.6255], ["Rh", "1b", 0.3693, 0.5, 0.3664], ["Rh", "1b", 0.6256, 0.5, 0.1268], ["Rh", "1b", 0.877, 0.5, 0.8765], ["Sb", "1a", 0.4968, 0, 0.9988], ["Sb", "1a", 0.7471, 0, 0.747], ["Sb", "1a", 0.9963, 0, 0.4962], ["Sb", "1b", 0.3708, 0.5, 0.6214], ["As", "1a", 0.2454, 0, 0.2452], ["As", "1b", 0.1211, 0.5, 0.8738], ["As", "1b", 0.6204, 0.5, 0.3701], ["As", "1b", 0.8731, 0.5, 0.1223]], "relaxed_in": "r²SCAN", "starting_structure": "a calculated one from the Open Quantum Materials Database"}, "ground_state": {"method": "r²SCAN", "program": "our DFT code", "energy_above_hull_meV_per_atom": 17, "magnetic_order": "none"}, "notes_on_the_results": {"notes": ["The remaining notes are on the crystal's structure and ground state.", "Without spin–orbit coupling, a narrow gap in r²SCAN of a compound of Sb, Te, Hg or Tl can be too wide as well as too narrow."]}, "run_times": {"this_property": ["Our DFT code, r²SCAN single point with Bader charges (24 atoms, 84 k-points): 53 s on 16 vCPUs (AMD EPYC)."]}}